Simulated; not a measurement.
{"formula": "AmVO4", "space_group": "Fddd", "property": "altermagnetism and spin splitting", "method": {"name": "r²SCAN", "program": "dft", "known_error": "Its classing of a given order agreed with a second analysis for all 137 antiferromagnets in our tests, so it is as sure as the calculated order and structure."}, "notes": ["The values leave out spin–orbit coupling.", "The remaining notes are on the crystal's structure and ground state.", "Nearly all the compounds of Am from which the hull is built are copies of like elements' compounds, so a missing competing phase is likelier than usual.", "A partly filled 5f shell has several states in r²SCAN, and a calculation can end in one that is up to 0.1 eV per atom above the lowest, with another gap and another ranking of the magnetic orders. In our tests against measurement, r²SCAN bound trivalent americium too weakly, by about 0.8 eV for each Am atom, and tetravalent by 0.4. So it can make americium divalent where it really isn't.", "The moments on americium are the spins alone, without the orbital moment. In trivalent americium, the usual kind, the orbital moment cancels the spin, so americium may really have no moment.", "r²SCAN puts the filled 5f levels of americium too high and the empty ones too low, so the real gap may be much wider than r²SCAN's, as it was by 1.5 to 2 eV in our tests of three dioxides.", "With spin–orbit coupling a gap in r²SCAN is usually too narrow, so it needn't be nearer the real one than the gap without.", "r²SCAN can choose the wrong magnetic order, or give one to a crystal that really has none."], "values": {"is_altermagnet": false, "largest_spin_moment_within_a_sphere_μB": 5.42}, "structure": {"origin_choice": 2, "cell": {"a": 6.418, "b": 10.212, "c": 10.437}, "sites": [["Am", "8a", 0.125, 0.125, 0.125], ["V", "8b", 0.125, 0.125, 0.625], ["O", "32h", 0.0446, 0.2825, 0.9637]], "relaxed_in": "r²SCAN", "starting_structure": "a guess, made by putting other elements into another crystal's structure, with its cell estimated from like compounds, by learned potentials and a fit to DFT's volumes"}, "ground_state": {"method": "r²SCAN", "program": "dft", "energy_above_hull_meV_per_atom": 0, "magnetic_order": "antiferromagnetic"}, "notes_on_the_results": {"notes": ["In the calculated order, spins are opposed in all of the Am–Am pairs at 3.99 Å. The real crystal's pattern can be another.", "It isn't an altermagnet, since an inversion takes one spin's atoms to the other's, which makes the two spins' bands the same at every k-point. None of the orders that were searched is one."]}}